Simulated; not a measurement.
{"formula": "BiPd2O4", "space_group": "P-1", "property": "optical response and colour of a metal", "method": {"name": "r²SCAN", "program": "dft", "known_error": "In our tests on 21 metals, its reflectance near 633 nm missed the measured one by 4 percentage points in the median, but by 19 to 28 in copper, TiN and AuAl₂, and in an earlier test by 38 in VN."}, "notes": ["The spectrum is that of independent particles, without local fields or spin–orbit coupling. The free electrons' damping isn't calculated, but taken as 0.1 eV. The transitions between bands are smeared by 0.1 eV, and their lifetimes, which would smooth peaks and dips, are left out.", "A reflectance is a flat surface's at normal incidence, and the colour is that of its mirror reflection in daylight. They and ε are means over polarisations. The film is free-standing and has that mean ε, and the sunlight is AM1.5G. The sphere is far smaller than the wavelength, and a value for a range is a mean over photon energy. The dip is the lowest clear local minimum from 390 to 750 nm, and its place is only rough."], "structure": {"cell": {"a": 5.735, "b": 6.07, "c": 6.44, "alpha": 114.6, "beta": 95.96, "gamma": 111.5}, "sites": [["Bi", "2i", 0.3594, 0.7409, 0.6488], ["Pd", "1a", 0, 0, 0], ["Pd", "1b", 0, 0, 0.5], ["Pd", "1c", 0, 0.5, 0], ["Pd", "1e", 0.5, 0.5, 0], ["O", "2i", 0.0172, 0.3676, 0.2445], ["O", "2i", 0.141, 0.8962, 0.2273], ["O", "2i", 0.3355, 0.3615, 0.6462], ["O", "2i", 0.3746, 0.1456, 0.9916]], "relaxed_in": "r²SCAN", "starting_structure": "a calculated one from the Materials Project"}, "values": {"unscreened_plasma_energy_of_free_electrons_eV": null, "polarisation_of_plasmon_and_onset": "none, as they are those of the mean ε", "lowest_plasmon_eV": null, "interband_onset_eV": null, "reflectance_percent": {"450 nm": 31, "550 nm": 32, "633 nm": 34, "650 nm": 33}, "permittivity_at_633_nm": {"ε1": 11, "ε2": 6.9}, "dip_in_reflectance": {"wavelength_nm": 420, "reflectance_percent": 28}, "interband_ε2": {"0.5 eV": 2.1, "0.75 eV": 2.1, "1 eV": 2.6, "1.25 eV": 3.8, "1.5 eV": 4.5, "2 eV": 7.3, "3 eV": 6.1, "5 eV": 9.0}, "colour_CIELAB": {"L*": 64, "a*": 0, "b*": 3, "C*": 3}, "sunlight_absorbed_by_an_opaque_piece_percent": 69, "daylight_through_a_10_nm_film_percent": 45, "width_of_hyperbolic_range_eV": 0.2, "absorption_of_a_small_sphere_in_water_um2_per_um3": {"400 to 700 nm": 10, "700 to 1350 nm": 2.9}, "mean_interband_ε2_from_800_to_2500_nm": 2.9}, "ground_state": {"method": "r²SCAN", "program": "dft", "energy_above_hull_meV_per_atom": 0, "magnetic_order": "none"}, "notes_on_the_results": {"notes": ["In this method it is a semimetal, whose few free carriers depend on how the Fermi level is smeared. Their plasma energy comes out about 1.2 eV (1.6 at 5° from a, 1.1 at 55° from c and 0.5 at 33° from b), which is too rough to count as a value, and the plasmon gets none either.", "Up to 8 eV, the mean ε₂ of the transitions between bands has local peaks of 7.7 at 2.2 eV and 9.2 at 4.8 eV. It is already over 1 at 0.3 eV, the lowest energy that is looked at, so no onset is given.", "At 633 nm, depending on the polarisation, the reflectance runs from 30 to 37%, a contrast of 7 points.", "The absorption of a small sphere of it in water has no strong, clear peak between 0.5 and 5 eV, but rises to 38 μm² per μm³ by 5 eV. The sphere's plasmon needs ε₁ near −3.5 and a small ε₂.", "From 0.32 eV to 0.52 eV the crystal is hyperbolic: ε₁ is negative for one polarisation and positive for another, and in both larger in size than ε₂. The loss matters least at 0.44 eV, where ε is −13 + 8.9i at 3° from a and 11 + 1.2i at 28° from b. Its lower end is set by the negative ε₁, and just beyond it ε is −30 + 32i at 5° from a. Its upper end is set by the negative ε₁, and just beyond it ε is −4.6 + 5.0i at 4° from a."]}, "run_times": {"this_property": ["r²SCAN single point with independent-particle optics (14 atoms, 392 k-points, 78 empty bands): 52 min on 16 vCPUs (AMD EPYC)."]}}